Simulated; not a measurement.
{"formula": "C12H28N12O2", "space_group": "P-1", "property": "refractive index and optical absorption", "method": {"name": "r²SCAN+rVV10 by independent particles, moved to HSE06's gap, without excitons, local fields, phonons or spin–orbit coupling", "program": "dft", "known_error": "In our tests on three crystals of molecules or rare-gas atoms the refractive index was 6 to 9% too high, partly because their relaxed cells are denser than the measured ones."}, "notes": ["Local fields, which are strong in a molecule or a molecular ion, would lower the index most along its bonds, and can halve the birefringence, though they hardly changed a carbonate's.", "The onsets rest on HSE06's gap, which is too narrow in such crystals, and leave out excitons, which lower a real edge and so take back much of that error, or reverse it. In our two tests, that gap lay 0.3 and 0.4 eV above the measured edge of absorption.", "Coordinates of k are in the reciprocal axes of the conventional cell.", "The remaining notes are on the crystal's structure and ground state.", "In a crystal of molecules, the gap in r²SCAN+rVV10 was typically 35 to 45% narrower than by G₀W₀ in our tests."], "values": {"refractive_index_at_long_wavelengths": 1.68, "electronic_permittivity": 2.82, "refractive_index_at_589_nm": 1.72, "refractive_index_at_589_nm_by_polarisation": {"at 37° from a": 1.54, "at 34° from b": 1.67, "at 32° from c": 1.94}, "birefringence_at_long_wavelengths": 0.32, "birefringence_at_589_nm": 0.398, "abbe_number": 19, "onset_of_direct_absorption_at_1_per_μm_eV": 4.01, "onset_above_band_gap_eV": 0.44, "onset_of_direct_absorption_at_10_per_μm_eV": 4.06, "direct_absorption_at_589_nm_per_μm": 0, "efficiency_of_an_ideal_solar_cell_0.5_μm_thick_by_direct_absorption_percent": 0.0}, "structure": {"cell": {"a": 5.386, "b": 8.203, "c": 10.197, "alpha": 78.97, "beta": 85.45, "gamma": 80.03}, "sites": [["C", "2i", 0.0178, 0.2781, 0.0683], ["C", "2i", 0.1178, 0.8645, 0.6637], ["C", "2i", 0.147, 0.3164, 0.1822], ["C", "2i", 0.1886, 0.2685, 0.4239], ["C", "2i", 0.1924, 0.5616, 0.6704], ["C", "2i", 0.4569, 0.8904, 0.1617], ["H", "2i", 0.0109, 0.1429, 0.0811], ["H", "2i", 0.0261, 0.027, 0.3269], ["H", "2i", 0.085, 0.2566, 0.5204], ["H", "2i", 0.0976, 0.4525, 0.6804], ["H", "2i", 0.14, 0.3108, 0.9789], ["H", "2i", 0.1773, 0.4469, 0.1638], ["H", "2i", 0.2102, 0.8785, 0.5642], ["H", "2i", 0.2555, 0.8472, 0.7392], ["H", "2i", 0.279, 0.3801, 0.4061], ["H", "2i", 0.288, 0.5866, 0.5722], ["H", "2i", 0.2977, 0.6683, 0.0165], ["H", "2i", 0.3217, 0.5452, 0.7499], ["H", "2i", 0.327, 0.1561, 0.4184], ["H", "2i", 0.3297, 0.2348, 0.1923], ["O", "2i", 0.2276, 0.6279, 0.9444], ["N", "2i", 0.0052, 0.2886, 0.3171], ["N", "2i", 0.2992, 0.6915, 0.2844], ["N", "2i", 0.3359, 0.7612, 0.1577], ["N", "2i", 0.3954, 0.7752, 0.3628], ["N", "2i", 0.4671, 0.9925, 0.9435], ["N", "2i", 0.4963, 0.9004, 0.2881]], "relaxed_in": "r²SCAN+rVV10", "starting_structure": "a measured one from the Crystallography Open Database"}, "ground_state": {"method": "r²SCAN+rVV10", "program": "dft", "energy_above_hull_meV_per_atom": 260, "magnetic_order": "none"}, "notes_on_the_results": {"notes": ["Every transition is moved up by 1.29 eV, which makes the least direct gap 3.61 eV, as in HSE06. The band gap in HSE06 is 3.58 eV, and without phonons nothing is absorbed between the two.", "The transition across r²SCAN+rVV10's least direct gap, at the zone-boundary point k = (0, 0.5, 0.5), is forbidden or nearly so: its Kane energy 2|p|²/m is under 0.01 eV. The first transition at that point whose mean Kane energy is 1 eV or more lies 0.47 eV higher.", "Direct absorption that is under 1 per μm, but can still matter in a thick piece, begins at the least direct gap of 3.61 eV.", "Some polarisation reaches 1 per μm at 4.00 eV, and each has done so by 4.62 eV. But they don't all reach it at once until 7.49 eV.", "Up to 11 eV, the mean ε₂, smoothed by 0.1 eV, has 5 peaks, of which the lowest in energy and the most prominent are 6.7 at 4.1 eV, 0.61 at 5.6 eV, 1.6 at 6.7 eV and 3.5 at 8.2 eV.", "The remaining notes are on the crystal's structure and ground state.", "Its volume ends 6% smaller than in the measured structure from which it began. The calculation leaves out thermal and zero-point expansion."]}, "run_times": {"this_property": ["HSE06 single point with band energies (54 atoms, 30 k-points, bands at 7 k-points): 33 s on 32 vCPUs (AMD EPYC).", "r²SCAN+rVV10 single point with independent-particle optics (54 atoms, 48 k-points, 12-point k-mesh for the optics, 190 bands, k·p interpolation between the k-points): 31 s on 16 vCPUs (AMD EPYC).", "r²SCAN+rVV10 single point with independent-particle optics (54 atoms, 48 k-points, 1 k-point for the optics, 67 empty bands): 25 s on 16 vCPUs (AMD EPYC).", "Together these used 33 vCPU-minutes."]}}